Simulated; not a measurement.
{"formula": "Cs2RhVS4", "space_group": "Fddd", "property": "relaxed structure and formation energy", "method": {"name": "r²SCAN+rVV10", "program": "dft"}, "notes": ["A learned potential took the relaxation's first steps, and DFT finished it. No distortion of lower symmetry was looked for, except any that an order of spins or orbitals brings, so the crystal may be unstable against one.", "The hull is built from a list of measured and predicted phases of these elements, in the same method. Most of those were relaxed by a learned potential and then loosely by DFT, which in a few left the potential's cell as it was.", "In our tests the cohesive energies of 22 transition metals missed by 0.4 eV per atom on average, and a compound carries its elements' errors in proportion.", "The formation energy is relative to bcc Cs, fcc Rh, bcc V and orthorhombic S₈.", "Our list of phases has no other structure of this formula, so none was compared.", "Its gap is called direct or indirect in the zone of the magnetic cell, which is twice as large as the crystal's primitive cell and folds its bands.", "Without a U, the gap in r²SCAN+rVV10 of a compound with moments on an open d shell can be several times too narrow.", "The calculation leaves out spin–orbit coupling, which is strong on Rh, and can change or remove the moments, and with them the order and any gap.", "r²SCAN+rVV10 can choose the wrong magnetic order, or give one to a crystal that really has none."], "structure": {"origin_choice": 2, "cell": {"a": 5.603, "b": 13.711, "c": 24.259}, "sites": [["Cs", "16g", 0.125, 0.125, 0.4475], ["Rh", "8a", 0.125, 0.125, 0.125], ["V", "8b", 0.125, 0.125, 0.625], ["S", "32h", 0.1049, 0.2837, 0.9263]], "relaxed_in": "r²SCAN+rVV10", "before_relaxation": {"source": "a calculated one from the Alexandria database", "space_group": "Fddd", "origin_choice": 2, "cell": {"a": 5.645, "b": 14.098, "c": 25.017}, "sites": [["Cs", "16g", 0.125, 0.125, 0.4487], ["Rh", "8a", 0.125, 0.125, 0.125], ["V", "8b", 0.125, 0.125, 0.625], ["S", "32h", 0.105, 0.2853, 0.9249]]}}, "values": {"formation_energy_eV_per_atom": -1.162, "energy_above_hull_meV_per_atom": 69, "cohesive_energy_eV_per_atom": 4.24, "band_gap_eV": 0.56, "gap_is_direct": false, "least_direct_gap_eV": 0.61, "density_g_per_cm3": 3.91, "volume_Å3_per_atom": 29.12, "magnetic_order": "antiferromagnetic", "kind_of_order_is_decided_in_this_method": true, "net_moment_μB_per_formula_unit": 0.0, "dimensions_of_bonding": 3, "is_polar": false, "nearest_neighbours_Å": {"V–S": 2.19, "Rh–S": 2.33, "Cs–S": 3.5}, "neighbours": {"Cs": "8 S at 3.50 to 3.71 Å", "Rh": "4 S at 2.33 Å and 2 V at 2.80 Å [RhS₄ tetrahedron, angles 99 to 115°]", "V": "4 S at 2.19 Å and 2 Rh at 2.80 Å [VS₄ tetrahedron]", "S": "1 V at 2.19 Å, 1 Rh at 2.33 Å (V–S–Rh 77°) and 4 Cs at 3.50 to 3.71 Å"}, "lowest_mixture_of_other_formulas": [{"formula": "Cs3VS4", "space_group": "Pnma", "share_of_atoms": 0.667, "formation_energy_eV_per_atom": -1.453, "structure_is_from": "the Materials Project"}, {"formula": "Rh17S15", "space_group": "Pm-3m", "share_of_atoms": 0.232, "formation_energy_eV_per_atom": -0.563, "structure_is_from": "the Materials Project"}, {"formula": "V3S4", "space_group": "C2/m", "share_of_atoms": 0.097, "formation_energy_eV_per_atom": -1.323, "structure_is_from": "the Materials Project"}, {"formula": "Rh3S4", "space_group": "C2/m", "share_of_atoms": 0.004, "formation_energy_eV_per_atom": -0.633, "structure_is_from": "the Materials Project"}], "energy_above_that_mixture_meV_per_atom": 69}, "notes_on_the_results": {"notes": ["Through its 4 S, Rh shares edges with 2 V. Through its 4 S, V shares edges with 2 Rh. That count leaves out Cs."], "on_the_method": {"known_error": "On compounds with a large volume per atom in our tests, it missed measured formation enthalpies by 0.06 eV per atom and volumes by 1.7% on average. Its competing phases and elements may have used any of our builds. Put on one zero, their energies agreed within 0.13 meV per atom in nine of ten, but about one magnetic run in fifty ended in another state."}}, "run_times": {"relaxation_and_ground_state": ["The learned potential PET-OMat, first guess at the structure, which DFT may not use (16 atoms): 11 s on 4 vCPUs (Intel Xeon).", "r²SCAN+rVV10 single point, 2 runs (16 atoms): 22 s (48 k-points, light settings) and 40 s (20 k-points, spin-polarised) on 4 vCPUs (Intel Xeon).", "r²SCAN+rVV10 single point, 10 runs (spin-polarised): from 9 s (16 atoms, 48 k-points, light settings) to 53 s (32 atoms, 40 k-points) on 16 vCPUs (Intel Xeon), summing to 4.7 min.", "r²SCAN+rVV10 relaxation (16 atoms, 48 k-points, spin-polarised, 6 steps): 22 s on 16 vCPUs (Intel Xeon).", "r²SCAN+rVV10 single point with band energies, 2 runs (32 atoms, 40 k-points, spin-polarised): 2.4 min (bands at 39 k-points) and 2.7 min (bands at 76 k-points) on 16 vCPUs (Intel Xeon).", "Together these used 2.8 vCPU-hours."]}}